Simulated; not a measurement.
{"formula": "CaAsO3", "space_group": "Cmcm", "property": "Bader charges", "method": {"name": "r²SCAN, with Bader's analysis of the density", "program": "our DFT code", "known_error": "In our tests on over 100 crystals, our DFT code's and VASP's mean charges of an element differed by 0.01 e in the median, and by about 0.3 e at most, in perchlorates, where our DFT code's match a calculation with all the electrons."}, "notes": ["Sites are numbered by element in the order of the structure's list, and are given only where an element's atoms differ by 0.05 e or more.", "A Bader charge is not an oxidation state: in a salt it's usually smaller, and in an alloy it also counts how the atoms share the space.", "Our own script averages the atoms' charges, and gives any maximum of the density on a bond between two like atoms of a non-metal or metalloid to those atoms.", "Electrons between the atoms, as in an electride, count as an atom's unless the density has a maximum there."], "caution": "The crystal's structure or ground state is in some doubt; see the notes after the results.", "values": {"mean_charges_e": {"Ca": 1.64, "As": 2.15, "O": -1.27}, "charges_of_unlike_sites_e": {"O1": -1.14, "O2": -1.33}, "mean_basin_volumes_Å3": {"Ca": 11.8, "As": 10.9, "O": 14.5}}, "structure": {"cell": {"a": 3.57, "b": 12.824, "c": 5.79}, "sites": [["Ca", "4c", 0, 0.1725, 0.25], ["As", "4c", 0, 0.4265, 0.25], ["O", "4c", 0, 0.9795, 0.25], ["O", "8f", 0, 0.3401, 0.0212]], "relaxed_in": "r²SCAN", "starting_structure": "a calculated one from the Alexandria database"}, "ground_state": {"method": "r²SCAN", "program": "our DFT code", "energy_above_hull_meV_per_atom": 120, "magnetic_order": "none"}, "notes_on_the_results": {"notes": ["The remaining notes are on the crystal's structure and ground state.", "The crystal lies 120 meV per atom above another structure of this formula, one built by analogy with a form of MgGeO₃, in space group P-1."]}, "run_times": {"this_property": ["Our DFT code, r²SCAN single point with Bader charges (10 atoms, 756 k-points): 30 s on 4 vCPUs (AMD EPYC)."]}}